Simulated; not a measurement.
{"material": "amorphous B₂O₃ on Si", "family": "amorphous insulators on silicon, germanium and other cubic channels", "design": {"channel": "Si", "host": "B", "guest": null, "share": 0.1, "nitrogen": 0}, "what": "one periodic stack of amorphous B₂O₃ and Si(001), with two interfaces", "formula": "B58O103Si88", "method": "A stack is periodic, with two abrupt interfaces on Si(001), and has no native oxide, interlayer, hydrogen or fixed charge. The insulator has just enough extra anions to take the electrons of the faces' cut bonds. The insulator was melted and quenched between the faces by the learned potential PET-MAD, with every mass set to 25 u, under restraints that keep the channel whole, its back bonds free of anions, the anions apart and the film unpolarised. Then r²SCAN relaxed it for up to about eight steps at one k-point, with the channel's inner planes held, and lined up the two sides by the potentials at their atoms. The insulator's edges are medians over 6 cells of the glass alone, which PET-MAD quenched and r²SCAN relaxed. They are from PBE0 with 1/ε∞ of exact exchange, in one snapshot of PET-MAD's zero-point and 300 K vibrations. The channel's edges are HSE06's at r²SCAN's lattice, with the valence edge raised as spin–orbit coupling raises r²SCAN's. The code is our DFT code, but for the channel's lattice and spin–orbit shift and the glass's ε∞, which are VASP's.", "check_against_measurements": {"summary": "This method failed its check, against internal photoemission from one group on 12 channels and photoemission from seven groups on silicon. Between channels, a change in the insulator's conduction edge over the channel's valence edge was 0.68 eV off (root mean square), where 0.5 was allowed and predicting no change gives 0.70. A change of insulator was 0.69 eV off for electrons, against 0.64, and 0.87 for holes, against 0.92. Without silica, both were about twice as far off as predicting no change. Against internal photoemission, the conduction edges of insulators other than silica lay 0.5 eV too low on silicon, on average, and 0.5 eV too high on germanium. Barriers for holes were 0.7 eV too high on average, and Al₂O₃'s and HfO₂'s on silicon 0.9 to 2.3 eV too high. Nine of the alloy channels weren't compared, SiGe among them. The channel's gap, which the barrier for electrons subtracts, is unchecked, as are the density, the permittivity and the bonds.", "properties": {}}, "caveats": ["The potential feels no long-range field, and it sets where the ions near the interface end up, and so the interface's dipole. Melting eight pairs again in r²SCAN moved their mean barriers by up to 0.7 eV, and the standard errors leave that out.", "A stack has a gap if r²SCAN gives it over 0.3 eV at its one k-point. The others are averaged in, and the mean is unsound if they are the majority.", "By our own rule, a cell is partly crystallised if its cations' strongest Bragg peak is over half a perfect crystal's. Glassy ones have 0.15 to 0.4 of it, and some lie between.", "The hybrid's gaps of these glasses can miss those of real films by about 2 eV either way. Silica's is 9.9 eV against a measured 8.9 (Afanas'ev and Stesmans, 2000)."], "this_stack": {"electron_barrier_ev": 2.879, "hole_barrier_ev": 6.387, "r2scan_gap_at_one_k_point_ev": 1.291}, "mean_of_all_stacks": {"electron_barrier_ev": 3.426, "hole_barrier_ev": 5.84, "percent_with_a_gap": 100.0}, "partly_crystallised": false, "strongest_bragg_peak_of_the_cations": 0.157, "mean_atom_of_the_channel_faces": {"bonds_to_insulator_anions": 2.0, "bonds_to_insulator_cations": 0.0, "bonds_along_the_face": 0.0, "share_with_under_four_bonds": 0.0}, "largest_force_left_ev_angstrom": 0.619, "quench_ps": 13.8, "structure_from_learned_potential": {"lattice_angstrom": [[10.88, 0.0, 0.0], [0.0, 10.88, 0.0], [0.0, 0.0, 34.366]], "sites_fractional": [["Si", 0.0204, 0.0142, 0.4017], ["Si", 0.2369, 0.2103, 0.3931], ["Si", 0.9774, 0.4783, 0.3949], ["Si", 0.2605, 0.7579, 0.3928], ["Si", 0.4551, 0.9724, 0.3925], ["Si", 0.765, 0.2767, 0.3969], ["Si", 0.509, 0.5161, 0.3924], ["Si", 0.7126, 0.7252, 0.3968], ["Si", 0.1267, 0.3687, 0.3588], ["Si", 0.3652, 0.1117, 0.3496], ["Si", 0.1155, 0.872, 0.3574], ["Si", 0.3718, 0.6239, 0.3531], ["Si", 0.6205, 0.3715, 0.3558], ["Si", 0.872, 0.121, 0.3616], ["Si", 0.6163, 0.8742, 0.3579], ["Si", 0.8669, 0.6238, 0.3578], ["Si", 0.9976, 0.2451, 0.3187], ["Si", 0.2376, 0.9887, 0.314], ["Si", 0.9937, 0.7466, 0.3178], ["Si", 0.2456, 0.4946, 0.3169], ["Si", 0.4973, 0.246, 0.3163], ["Si", 0.7479, 0.9995, 0.3194], ["Si", 0.4991, 0.7502, 0.3156], ["Si", 0.7465, 0.4982, 0.3166], ["Si", 0.125, 0.125, 0.277], ["Si", 0.375, 0.375, 0.277], ["Si", 0.125, 0.625, 0.277], ["Si", 0.375, 0.875, 0.277], ["Si", 0.625, 0.125, 0.277], ["Si", 0.875, 0.375, 0.277], ["Si", 0.625, 0.625, 0.277], ["Si", 0.875, 0.875, 0.277], ["Si", 0.0, 0.0, 0.2374], ["Si", 0.25, 0.25, 0.2374], ["Si", 0.0, 0.5, 0.2374], ["Si", 0.25, 0.75, 0.2374], ["Si", 0.5, 0.0, 0.2374], ["Si", 0.75, 0.25, 0.2374], ["Si", 0.5, 0.5, 0.2374], ["Si", 0.75, 0.75, 0.2374], ["Si", 0.125, 0.375, 0.1979], ["Si", 0.375, 0.125, 0.1979], ["Si", 0.125, 0.875, 0.1979], ["Si", 0.375, 0.625, 0.1979], ["Si", 0.625, 0.375, 0.1979], ["Si", 0.875, 0.125, 0.1979], ["Si", 0.625, 0.875, 0.1979], ["Si", 0.875, 0.625, 0.1979], ["Si", 0.0, 0.25, 0.1583], ["Si", 0.25, 0.0, 0.1583], ["Si", 0.0, 0.75, 0.1583], ["Si", 0.25, 0.5, 0.1583], ["Si", 0.5, 0.25, 0.1583], ["Si", 0.75, 0.0, 0.1583], ["Si", 0.5, 0.75, 0.1583], ["Si", 0.75, 0.5, 0.1583], ["Si", 0.125, 0.125, 0.1187], ["Si", 0.375, 0.375, 0.1187], ["Si", 0.125, 0.625, 0.1187], ["Si", 0.375, 0.875, 0.1187], ["Si", 0.625, 0.125, 0.1187], ["Si", 0.875, 0.375, 0.1187], ["Si", 0.625, 0.625, 0.1187], ["Si", 0.875, 0.875, 0.1187], ["Si", 0.9996, 0.0015, 0.0773], ["Si", 0.2451, 0.2531, 0.078], ["Si", 0.0041, 0.497, 0.0786], ["Si", 0.2527, 0.7475, 0.0797], ["Si", 0.5053, 0.9963, 0.0807], ["Si", 0.7482, 0.2496, 0.0775], ["Si", 0.4979, 0.5019, 0.078], ["Si", 0.7525, 0.7491, 0.0783], ["Si", 0.1226, 0.3744, 0.0345], ["Si", 0.3781, 0.1238, 0.0445], ["Si", 0.1286, 0.8714, 0.0407], ["Si", 0.3768, 0.6283, 0.0376], ["Si", 0.6194, 0.3778, 0.038], ["Si", 0.8746, 0.1247, 0.0357], ["Si", 0.6274, 0.8735, 0.039], ["Si", 0.8816, 0.625, 0.0401], ["Si", 0.963, 0.2792, 0.9952], ["Si", 0.2785, 0.9794, 0.0061], ["Si", 0.0272, 0.7298, 0.0002], ["Si", 0.2339, 0.5234, 0.9977], ["Si", 0.5106, 0.2262, 0.0019], ["Si", 0.7235, 0.0196, 0.998], ["Si", 0.4849, 0.7738, 0.9981], ["Si", 0.7631, 0.4919, 0.002], ["O", 0.348, 0.6044, 0.5677], ["O", 0.4396, 0.1742, 0.4865], ["O", 0.1271, 0.6132, 0.4898], ["B", 0.511, 0.2496, 0.5083], ["O", 0.4527, 0.8631, 0.8802], ["O", 0.9807, 0.3329, 0.7671], ["O", 0.5341, 0.981, 0.7017], ["B", 0.1218, 0.6137, 0.4514], ["O", 0.438, 0.4979, 0.6196], ["B", 0.9774, 0.4214, 0.7938], ["O", 0.6341, 0.3109, 0.6888], ["O", 0.0689, 0.8212, 0.4897], ["O", 0.6083, 0.0624, 0.6431], ["B", 0.6905, 0.4102, 0.6712], ["B", 0.9616, 0.2081, 0.9148], ["B", 0.8475, 0.5109, 0.8443], ["O", 0.9757, 0.1408, 0.8252], ["O", 0.9205, 0.1275, 0.7586], ["B", 0.318, 0.8749, 0.77], ["O", 0.0332, 0.0319, 0.507], ["O", 0.4455, 0.2284, 0.9584], ["B", 0.7166, 0.233, 0.7067], ["O", 0.3136, 0.3168, 0.6217], ["B", 0.317, 0.6974, 0.5404], ["B", 0.5484, 0.5997, 0.6789], ["B", 0.3831, 0.2322, 0.6093], ["O", 0.8848, 0.4917, 0.8058], ["B", 0.5127, 0.9671, 0.7409], ["B", 0.1955, 0.3827, 0.816], ["O", 0.5417, 0.6711, 0.5927], ["O", 0.2027, 0.6815, 0.4284], ["O", 0.7043, 0.5751, 0.9692], ["O", 0.5048, 0.5203, 0.9479], ["O", 0.8444, 0.2568, 0.4839], ["B", 0.8823, 0.4548, 0.6338], ["O", 0.327, 0.2206, 0.4312], ["O", 0.854, 0.6877, 0.6396], ["B", 0.2558, 0.0252, 0.9316], ["B", 0.8147, 0.7976, 0.6247], ["B", 0.5983, 0.7279, 0.6237], ["O", 0.293, 0.4753, 0.957], ["O", 0.5763, 0.0364, 0.7673], ["B", 0.964, 0.6385, 0.6516], ["B", 0.7629, 0.6541, 0.8926], ["O", 0.2248, 0.0568, 0.9692], ["O", 0.0503, 0.7766, 0.8956], ["B", 0.1677, 0.8252, 0.8979], ["O", 0.8338, 0.7195, 0.4955], ["B", 0.1839, 0.0052, 0.8089], ["B", 0.7226, 0.2483, 0.4754], ["O", 0.2036, 0.7419, 0.5406], ["B", 0.6159, 0.2225, 0.8394], ["O", 0.0521, 0.1658, 0.8903], ["B", 0.9073, 0.2535, 0.5184], ["O", 0.9636, 0.514, 0.6577], ["B", 0.881, 0.6528, 0.5262], ["O", 0.0924, 0.0165, 0.7812], ["O", 0.1256, 0.1203, 0.4074], ["O", 0.6675, 0.1754, 0.5865], ["B", 0.4554, 0.1338, 0.9319], ["O", 0.8683, 0.4143, 0.8698], ["O", 0.4508, 0.3228, 0.5348], ["B", 0.8981, 0.2478, 0.7511], ["B", 0.5111, 0.6876, 0.5001], ["O", 0.3319, 0.4339, 0.4889], ["B", 0.6171, 0.0514, 0.6828], ["O", 0.8059, 0.289, 0.7287], ["B", 0.5626, 0.9014, 0.8651], ["O", 0.1873, 0.935, 0.9152], ["B", 0.4202, 0.5474, 0.861], ["B", 0.7439, 0.2592, 0.5683], ["B", 0.0117, 0.9159, 0.6083], ["O", 0.7097, 0.11, 0.7025], ["O", 0.241, 0.625, 0.7139], ["O", 0.45, 0.5694, 0.7017], ["O", 0.4248, 0.8832, 0.7498], ["O", 0.6604, 0.9255, 0.889], ["O", 0.9924, 0.6786, 0.54], ["O", 0.6493, 0.6246, 0.9046], ["O", 0.6839, 0.3048, 0.8596], ["O", 0.8713, 0.3782, 0.4074], ["O", 0.9798, 0.7972, 0.9609], ["B", 0.0621, 0.1196, 0.8539], ["O", 0.2927, 0.3216, 0.8208], ["B", 0.0984, 0.717, 0.5157], ["O", 0.4106, 0.74, 0.5168], ["O", 0.5074, 0.5691, 0.4855], ["O", 0.127, 0.1446, 0.5575], ["O", 0.2929, 0.9514, 0.8007], ["O", 0.3671, 0.5003, 0.8937], ["O", 0.8986, 0.4705, 0.5948], ["B", 0.3802, 0.7658, 0.8716], ["O", 0.6161, 0.7536, 0.4954], ["O", 0.7349, 0.9802, 0.9517], ["O", 0.097, 0.4426, 0.8126], ["B", 0.3344, 0.3616, 0.5212], ["O", 0.8455, 0.719, 0.9144], ["O", 0.6495, 0.5268, 0.6743], ["O", 0.6143, 0.6145, 0.4055], ["O", 0.1277, 0.6255, 0.9863], ["O", 0.7181, 0.3814, 0.5686], ["O", 0.1672, 0.0566, 0.8449], ["O", 0.3806, 0.8814, 0.9882], ["O", 0.4547, 0.4644, 0.8321], ["B", 0.5884, 0.1279, 0.6113], ["O", 0.2583, 0.7574, 0.8806], ["B", 0.4424, 0.594, 0.5925], ["O", 0.569, 0.0921, 0.9215], ["O", 0.5482, 0.7306, 0.9582], ["B", 0.2261, 0.7476, 0.7217], ["B", 0.0301, 0.9324, 0.4817], ["B", 0.3448, 0.4362, 0.6368], ["B", 0.7984, 0.312, 0.8767], ["B", 0.4155, 0.1496, 0.4485], ["O", 0.2364, 0.7862, 0.7595], ["O", 0.036, 0.9524, 0.5716], ["B", 0.6028, 0.6132, 0.9445], ["O", 0.4911, 0.2456, 0.8318], ["O", 0.7902, 0.3826, 0.6486], ["O", 0.9863, 0.9609, 0.4438], ["O", 0.6893, 0.2418, 0.437], ["O", 0.8501, 0.2147, 0.552], ["B", 0.9955, 0.0927, 0.7884], ["O", 0.3542, 0.0815, 0.9144], ["O", 0.4792, 0.0559, 0.4314], ["B", 0.601, 0.0223, 0.806], ["O", 0.1035, 0.9066, 0.6358], ["O", 0.2855, 0.4696, 0.6689], ["O", 0.6244, 0.1308, 0.9978], ["O", 0.8427, 0.2254, 0.9017], ["B", 0.808, 0.4719, 0.5671], ["O", 0.8616, 0.387, 0.9863], ["O", 0.9966, 0.2247, 0.9523], ["O", 0.6363, 0.2524, 0.5046], ["O", 0.3613, 0.8625, 0.4069], ["O", 0.5514, 0.7111, 0.6605], ["B", 0.1268, 0.2545, 0.5379], ["O", 0.4312, 0.6673, 0.8521], ["O", 0.7411, 0.7832, 0.4389], ["B", 0.327, 0.5591, 0.695], ["O", 0.0376, 0.5384, 0.433], ["B", 0.4252, 0.4911, 0.469], ["O", 0.0672, 0.7021, 0.659], ["B", 0.7283, 0.7465, 0.4774], ["B", 0.6535, 0.9978, 0.9215], ["B", 0.4226, 0.3464, 0.8297], ["O", 0.4568, 0.1461, 0.6021], ["B", 0.3928, 0.5016, 0.9334], ["O", 0.4368, 0.462, 0.4304], ["B", 0.065, 0.0401, 0.5456], ["O", 0.8904, 0.8933, 0.6172], ["O", 0.5704, 0.9184, 0.8255], ["B", 0.9581, 0.7642, 0.9227], ["O", 0.6921, 0.8078, 0.6163], ["O", 0.2319, 0.3239, 0.5398], ["B", 0.1199, 0.8152, 0.6624], ["O", 0.0259, 0.2941, 0.518], ["O", 0.197, 0.8322, 0.6936], ["O", 0.8, 0.6181, 0.8549], ["O", 0.8035, 0.5584, 0.5392], ["O", 0.6621, 0.117, 0.825]]}, "structure_after_r2scan": {"lattice_angstrom": [[10.88, 0.0, 0.0], [0.0, 10.88, 0.0], [0.0, 0.0, 34.366]], "sites_fractional": [["Si", 0.0193, 0.0239, 0.3962], ["Si", 0.2377, 0.2139, 0.3924], ["Si", 0.9819, 0.4828, 0.3951], ["Si", 0.2658, 0.7636, 0.3927], ["Si", 0.4577, 0.9782, 0.3942], ["Si", 0.7708, 0.2828, 0.3974], ["Si", 0.5143, 0.5238, 0.3935], ["Si", 0.7235, 0.7262, 0.3966], ["Si", 0.1296, 0.3732, 0.3591], ["Si", 0.3688, 0.1145, 0.3503], ["Si", 0.1184, 0.874, 0.3573], ["Si", 0.3755, 0.6279, 0.3537], ["Si", 0.6216, 0.3748, 0.3575], ["Si", 0.8721, 0.1298, 0.3593], ["Si", 0.6217, 0.8791, 0.3603], ["Si", 0.8715, 0.6249, 0.3572], ["Si", 0.001, 0.2505, 0.3178], ["Si", 0.2409, 0.9912, 0.3142], ["Si", 0.9968, 0.7483, 0.3172], ["Si", 0.2489, 0.4981, 0.317], ["Si", 0.5, 0.2486, 0.3166], ["Si", 0.7488, 0.0015, 0.3189], ["Si", 0.5036, 0.7544, 0.3164], ["Si", 0.7477, 0.4993, 0.3167], ["Si", 0.125, 0.125, 0.277], ["Si", 0.375, 0.375, 0.277], ["Si", 0.125, 0.625, 0.277], ["Si", 0.375, 0.875, 0.277], ["Si", 0.625, 0.125, 0.277], ["Si", 0.875, 0.375, 0.277], ["Si", 0.625, 0.625, 0.277], ["Si", 0.875, 0.875, 0.277], ["Si", 0.0, 0.0, 0.2374], ["Si", 0.25, 0.25, 0.2374], ["Si", 0.0, 0.5, 0.2374], ["Si", 0.25, 0.75, 0.2374], ["Si", 0.5, 0.0, 0.2374], ["Si", 0.75, 0.25, 0.2374], ["Si", 0.5, 0.5, 0.2374], ["Si", 0.75, 0.75, 0.2374], ["Si", 0.125, 0.375, 0.1979], ["Si", 0.375, 0.125, 0.1979], ["Si", 0.125, 0.875, 0.1979], ["Si", 0.375, 0.625, 0.1979], ["Si", 0.625, 0.375, 0.1979], ["Si", 0.875, 0.125, 0.1979], ["Si", 0.625, 0.875, 0.1979], ["Si", 0.875, 0.625, 0.1979], ["Si", 0.0, 0.25, 0.1583], ["Si", 0.25, 0.0, 0.1583], ["Si", 0.0, 0.75, 0.1583], ["Si", 0.25, 0.5, 0.1583], ["Si", 0.5, 0.25, 0.1583], ["Si", 0.75, 0.0, 0.1583], ["Si", 0.5, 0.75, 0.1583], ["Si", 0.75, 0.5, 0.1583], ["Si", 0.125, 0.125, 0.1187], ["Si", 0.375, 0.375, 0.1187], ["Si", 0.125, 0.625, 0.1187], ["Si", 0.375, 0.875, 0.1187], ["Si", 0.625, 0.125, 0.1187], ["Si", 0.875, 0.375, 0.1187], ["Si", 0.625, 0.625, 0.1187], ["Si", 0.875, 0.875, 0.1187], ["Si", 0.9998, 0.0011, 0.0779], ["Si", 0.2458, 0.2517, 0.0786], ["Si", 0.0035, 0.4976, 0.0795], ["Si", 0.2523, 0.7473, 0.0802], ["Si", 0.5029, 0.9978, 0.0808], ["Si", 0.748, 0.2485, 0.0778], ["Si", 0.4984, 0.5013, 0.0786], ["Si", 0.7525, 0.7486, 0.0789], ["Si", 0.1223, 0.3742, 0.0365], ["Si", 0.3733, 0.1215, 0.0432], ["Si", 0.1268, 0.8699, 0.0412], ["Si", 0.3757, 0.6268, 0.0387], ["Si", 0.6183, 0.3762, 0.0385], ["Si", 0.8754, 0.1233, 0.036], ["Si", 0.6254, 0.8724, 0.0402], ["Si", 0.8801, 0.6231, 0.0408], ["Si", 0.9668, 0.2797, 0.9979], ["Si", 0.2766, 0.9726, 0.0055], ["Si", 0.0263, 0.726, 0.0019], ["Si", 0.2314, 0.5222, 0.0002], ["Si", 0.5093, 0.2248, 0.0027], ["Si", 0.7207, 0.0188, 0.0003], ["Si", 0.484, 0.771, 0.0001], ["Si", 0.7651, 0.4869, 0.0034], ["O", 0.342, 0.6879, 0.5593], ["O", 0.4414, 0.1978, 0.4868], ["O", 0.1329, 0.6266, 0.4899], ["B", 0.5254, 0.2445, 0.5102], ["O", 0.4372, 0.8494, 0.8834], ["O", 0.9962, 0.3372, 0.7701], ["O", 0.5606, 0.979, 0.7054], ["B", 0.1276, 0.6205, 0.4509], ["O", 0.4653, 0.5529, 0.5949], ["B", 0.9938, 0.4105, 0.8013], ["O", 0.6711, 0.3411, 0.6818], ["O", 0.034, 0.8143, 0.4769], ["O", 0.6053, 0.0813, 0.6482], ["B", 0.7373, 0.4286, 0.6622], ["B", 0.9823, 0.2044, 0.919], ["B", 0.8554, 0.4973, 0.8521], ["O", 0.976, 0.1444, 0.8305], ["O", 0.9038, 0.1429, 0.7654], ["B", 0.3181, 0.8859, 0.7635], ["O", 0.0495, 0.0247, 0.4981], ["O", 0.4437, 0.2263, 0.9587], ["B", 0.7323, 0.2618, 0.706], ["O", 0.3926, 0.3545, 0.6093], ["B", 0.3027, 0.7658, 0.5293], ["B", 0.5917, 0.6131, 0.6608], ["B", 0.4548, 0.2809, 0.5846], ["O", 0.8997, 0.4752, 0.8145], ["B", 0.5362, 0.959, 0.744], ["B", 0.2163, 0.3761, 0.8262], ["O", 0.5432, 0.751, 0.5789], ["O", 0.213, 0.6829, 0.4285], ["O", 0.7074, 0.571, 0.9704], ["O", 0.505, 0.5125, 0.9536], ["O", 0.8551, 0.2588, 0.4862], ["B", 0.9253, 0.4868, 0.6318], ["O", 0.3244, 0.2303, 0.4321], ["O", 0.8713, 0.7268, 0.6302], ["B", 0.2518, 0.0182, 0.9291], ["B", 0.8329, 0.8415, 0.6187], ["B", 0.6188, 0.775, 0.6098], ["O", 0.2909, 0.4691, 0.9598], ["O", 0.6082, 0.0102, 0.7721], ["B", 0.9753, 0.6891, 0.6493], ["B", 0.7572, 0.6462, 0.8961], ["O", 0.2159, 0.0349, 0.9668], ["O", 0.0385, 0.7767, 0.8964], ["B", 0.1579, 0.8192, 0.8968], ["O", 0.7881, 0.7538, 0.5078], ["B", 0.1812, 0.017, 0.8057], ["B", 0.7343, 0.2503, 0.477], ["O", 0.185, 0.8013, 0.5288], ["B", 0.6332, 0.2017, 0.8445], ["O", 0.0733, 0.1694, 0.8928], ["B", 0.9244, 0.2549, 0.5191], ["O", 0.9917, 0.566, 0.6544], ["B", 0.8677, 0.6767, 0.527], ["O", 0.0798, 0.0269, 0.7817], ["O", 0.1287, 0.122, 0.4073], ["O", 0.7308, 0.1896, 0.6032], ["B", 0.4511, 0.1303, 0.9329], ["O", 0.8749, 0.4045, 0.8787], ["O", 0.4619, 0.3118, 0.5431], ["B", 0.9029, 0.2625, 0.7546], ["B", 0.4935, 0.7475, 0.4896], ["O", 0.3693, 0.4481, 0.4968], ["B", 0.6245, 0.0692, 0.6869], ["O", 0.822, 0.3121, 0.7295], ["B", 0.5494, 0.8862, 0.8699], ["O", 0.1866, 0.9349, 0.9076], ["B", 0.4356, 0.539, 0.8666], ["B", 0.7859, 0.2656, 0.5765], ["B", 0.0247, 0.9455, 0.6027], ["O", 0.7023, 0.1422, 0.7082], ["O", 0.303, 0.6537, 0.7019], ["O", 0.4961, 0.5734, 0.6831], ["O", 0.4366, 0.8869, 0.7511], ["O", 0.6459, 0.9079, 0.894], ["O", 0.9848, 0.7013, 0.5352], ["O", 0.6425, 0.6151, 0.9068], ["O", 0.7025, 0.2831, 0.8643], ["O", 0.8758, 0.384, 0.4095], ["O", 0.9775, 0.793, 0.9623], ["B", 0.074, 0.1275, 0.8559], ["O", 0.3201, 0.328, 0.8287], ["B", 0.0847, 0.7378, 0.5085], ["O", 0.3906, 0.8053, 0.503], ["O", 0.4929, 0.6214, 0.4848], ["O", 0.1605, 0.1299, 0.5461], ["O", 0.2844, 0.9573, 0.7947], ["O", 0.376, 0.4926, 0.898], ["O", 0.9313, 0.4974, 0.5925], ["B", 0.3676, 0.7512, 0.8736], ["O", 0.5972, 0.8101, 0.4802], ["O", 0.7294, 0.9726, 0.9543], ["O", 0.1102, 0.4204, 0.8221], ["B", 0.3485, 0.3666, 0.524], ["O", 0.8356, 0.7182, 0.9171], ["O", 0.6925, 0.5419, 0.6535], ["O", 0.62, 0.6215, 0.4068], ["O", 0.1273, 0.6239, 0.9866], ["O", 0.7534, 0.3865, 0.5731], ["O", 0.1798, 0.0763, 0.841], ["O", 0.3811, 0.8772, 0.9879], ["O", 0.493, 0.4541, 0.8419], ["B", 0.6205, 0.1523, 0.6163], ["O", 0.2453, 0.7403, 0.8817], ["B", 0.4492, 0.6671, 0.5774], ["O", 0.5637, 0.0832, 0.9232], ["O", 0.5475, 0.7241, 0.9605], ["B", 0.2641, 0.7711, 0.7072], ["B", 0.0168, 0.9337, 0.4718], ["B", 0.39, 0.4789, 0.616], ["B", 0.813, 0.296, 0.8832], ["B", 0.4151, 0.1619, 0.4484], ["O", 0.2378, 0.8117, 0.7444], ["O", 0.0253, 0.9703, 0.5644], ["B", 0.6008, 0.6063, 0.9481], ["O", 0.5123, 0.234, 0.8344], ["O", 0.8526, 0.3998, 0.6498], ["O", 0.9652, 0.9757, 0.4374], ["O", 0.6992, 0.2461, 0.4393], ["O", 0.878, 0.2175, 0.5544], ["B", 0.9857, 0.1024, 0.7928], ["O", 0.3496, 0.0818, 0.9143], ["O", 0.478, 0.0651, 0.4337], ["B", 0.6123, 0.0001, 0.8117], ["O", 0.1308, 0.9259, 0.6236], ["O", 0.3207, 0.5241, 0.6461], ["O", 0.6248, 0.1322, 0.9977], ["O", 0.8612, 0.2084, 0.9067], ["B", 0.8327, 0.4854, 0.5676], ["O", 0.8634, 0.3834, 0.9863], ["O", 0.0182, 0.2297, 0.9555], ["O", 0.6474, 0.2523, 0.5074], ["O", 0.3643, 0.8682, 0.4087], ["O", 0.5896, 0.7286, 0.6458], ["B", 0.1473, 0.2471, 0.5334], ["O", 0.4248, 0.6557, 0.854], ["O", 0.7715, 0.7684, 0.4397], ["B", 0.3721, 0.5875, 0.6766], ["O", 0.0424, 0.545, 0.4334], ["B", 0.4386, 0.5188, 0.4714], ["O", 0.0586, 0.7655, 0.6661], ["B", 0.7188, 0.774, 0.4759], ["B", 0.6455, 0.9868, 0.9251], ["B", 0.4524, 0.3404, 0.8368], ["O", 0.5157, 0.1799, 0.5951], ["B", 0.3945, 0.4929, 0.9381], ["O", 0.4512, 0.475, 0.4346], ["B", 0.0815, 0.0345, 0.536], ["O", 0.9104, 0.9389, 0.62], ["O", 0.5617, 0.903, 0.8302], ["B", 0.9497, 0.762, 0.9246], ["O", 0.7155, 0.8536, 0.6052], ["O", 0.2447, 0.3261, 0.5393], ["B", 0.1449, 0.8498, 0.6548], ["O", 0.0437, 0.2913, 0.5166], ["O", 0.2499, 0.8518, 0.6765], ["O", 0.8012, 0.6034, 0.8598], ["O", 0.8081, 0.5684, 0.5399], ["O", 0.6732, 0.0917, 0.8319]]}, "definitions": "The barrier for holes is the channel's valence edge less the insulator's, and that for electrons is the insulator's conduction edge less the channel's. By our own rule, the glass's valence edge passes over one filled level for every 20 anions, which in oxides usually puts it 0.2 to 0.7 eV under the highest, and with nitrogen can put it further. Its conduction edge passes over up to as many empty levels that are spread over fewer than ten atoms.", "run_times": ["r²SCAN and HSE06 on the channel's crystal in our DFT code (8 atoms): 26 s on 16 vCPUs (Intel Xeon).", "melt, quench and vibrations of the glass with PET-MAD, 6 runs (130 atoms): 1,594 to 1,760 s each on 4 vCPUs (Intel Xeon).", "r²SCAN relaxation of the glass in our DFT code, 6 runs (130 atoms): 505 to 1,236 s each on 16 vCPUs (AMD EPYC, Intel Xeon).", "levels of the glass in our DFT code, once with HSE06 and twice with dielectric-dependent PBE0, 6 runs (130 atoms): 222 to 370 s each on 16 vCPUs (AMD EPYC, Intel Xeon).", "melt and quench of the insulator on the channel with PET-MAD, 10 runs (249 atoms): 623 to 1,571 s each on 16 vCPUs (AMD EPYC, Intel Xeon).", "r²SCAN relaxation of the stack in our DFT code, 10 runs (249 atoms): 131 to 528 s each on 16 vCPUs (AMD EPYC, Intel Xeon)."]}